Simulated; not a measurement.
{"series": "Ions by the loss of X from Fe(OH)X, in the gas", "what_changes": "the ligand X", "about": "These values are gathered from the members' own records, and the series may have further members that aren't given here. A pair of members is compared in the methods that have both. The methods disagree on it if two put it in opposite orders, each by more than any stated margin, and it's otherwise too close to tell if one is within that margin. Signs are counted likewise. A percentage is null where the mean size is within the margin. Agreement between methods doesn't show that they're right.", "quantities": [{"quantity": "the threshold at 0 K of dissociative attachment, with the electron on what is lost, in eV", "methods_and_checks": ["A threshold is the least energy that an electron has to bring for the parts at rest, with no barrier or resonance calculated, and a negative one means that the step gives out energy. Single points in PySCF, in a triple-zeta basis with diffuse functions (quadruple zeta for CCSD(T)), on ωB97X-D3(BJ) structures, with a shared spin–orbit shift and, unless the value is vertical, zero-point energy. A member may never have been made. Each ion has the lowest form that any start reached. Other isomers weren't searched for, and may lie lower. Thresholds of attachment aren't checked against measurements."], "members": [{"member": "e⁻ + FeCp(OH) → Fe(OH) + Cp⁻ (X = Cp)", "note": "The methods disagree on the spin of Fe(OH): the quartet is lower in ωB97M-V, by up to 0.06 eV. The relaxed Fe(OH) is taken as the sextet in every method.", "ωB97M-V": 1.95, "PBE0-D3(BJ)": 1.81, "r²SCAN-D4": 1.91, "B2GP-PLYP-D3(BJ)": 1.77, "CCSD(T)": 2.01}, {"member": "e⁻ + Fe(OH)2 → Fe(OH) + OH⁻ (X = OH, hydroxo)", "note": "The methods disagree on the spin of Fe(OH): the quartet is lower in ωB97M-V, by up to 0.06 eV. The relaxed Fe(OH) is taken as the sextet in every method.", "ωB97M-V": 2.96, "PBE0-D3(BJ)": 2.87, "r²SCAN-D4": 2.91, "B2GP-PLYP-D3(BJ)": 2.82, "CCSD(T)": 2.86}, {"member": "e⁻ + Fe(OH)(Me-amd) → Fe(OH) + Me-amd⁻ (X = Me-amd, N,N'-dimethylacetamidinato)", "note": "The methods disagree on the spin of Fe(OH): the quartet is lower in ωB97M-V, by up to 0.06 eV. The relaxed Fe(OH) is taken as the sextet in every method.", "ωB97M-V": 2.49, "PBE0-D3(BJ)": 2.37, "r²SCAN-D4": 2.37, "B2GP-PLYP-D3(BJ)": 2.43}], "agreement": {"margin": 0.05, "all methods": {"on_each_member's_sign": {"agree": 3, "disagree": 0}, "on_each_pair's_order": {"agree": 3, "disagree": 0}}, "PBE0-D3(BJ) against ωB97M-V": {"on_each_member's_sign": {"agree": 3, "disagree": 0}, "on_each_pair's_order": {"agree": 3, "disagree": 0}, "mean_difference": -0.117, "mean_absolute_difference_as_percent_of_the_mean_size": 4.7, "mean_absolute_difference_in_changes_between_members_as_percent_of_their_mean_size": 5.0}, "r²SCAN-D4 against ωB97M-V": {"on_each_member's_sign": {"agree": 3, "disagree": 0}, "on_each_pair's_order": {"agree": 3, "disagree": 0}, "mean_difference": -0.07, "mean_absolute_difference_as_percent_of_the_mean_size": 2.8, "mean_absolute_difference_in_changes_between_members_as_percent_of_their_mean_size": 7.9}, "B2GP-PLYP-D3(BJ) against ωB97M-V": {"on_each_member's_sign": {"agree": 3, "disagree": 0}, "on_each_pair's_order": {"agree": 3, "disagree": 0}, "mean_difference": -0.127, "mean_absolute_difference_as_percent_of_the_mean_size": 5.1, "mean_absolute_difference_in_changes_between_members_as_percent_of_their_mean_size": 11.9}, "CCSD(T) against ωB97M-V": {"on_each_member's_sign": {"agree": 2, "disagree": 0}, "on_each_pair's_order": {"agree": 1, "disagree": 0}, "mean_difference": -0.02, "mean_absolute_difference_as_percent_of_the_mean_size": 3.3, "mean_absolute_difference_in_changes_between_members_as_percent_of_their_mean_size": 15.8}}}, {"quantity": "the threshold at 0 K of dissociative ionisation, in eV", "methods_and_checks": ["A threshold is the least energy that an electron has to bring for the parts at rest, with no barrier or resonance calculated, and a negative one means that the step gives out energy. Single points in PySCF, in a triple-zeta basis with diffuse functions (quadruple zeta for CCSD(T)), on ωB97X-D3(BJ) structures, with a shared spin–orbit shift and, unless the value is vertical, zero-point energy. A member may never have been made. Each ion has the lowest form that any start reached. Other isomers weren't searched for, and may lie lower. The check that follows covers only the members that are marked as within it. On 16 measured thresholds of dissociative ionisation (of halomethanes, three hydrides and three carbonyls), ωB97M-V is off by a mean of 0.25 eV (2.1%), which passes the limit of 3% that was set beforehand, as do its trends."], "members": [{"member": "e⁻ + FeCp(OH) → Fe(OH)⁺ + Cp + 2 e⁻ (X = Cp)", "ωB97M-V": 11.17, "PBE0-D3(BJ)": 11.15, "r²SCAN-D4": 11.24, "B2GP-PLYP-D3(BJ)": 11.2, "CCSD(T)": 11.47}, {"member": "e⁻ + Fe(OH)2 → Fe(OH)⁺ + OH + 2 e⁻ (X = OH, hydroxo)", "ωB97M-V": 12.1, "PBE0-D3(BJ)": 12.05, "r²SCAN-D4": 12.16, "B2GP-PLYP-D3(BJ)": 12.16, "CCSD(T)": 12.29}, {"member": "e⁻ + Fe(OH)(Me-amd) → Fe(OH)⁺ + Me-amd + 2 e⁻ (X = Me-amd, N,N'-dimethylacetamidinato)", "ωB97M-V": 11.61, "PBE0-D3(BJ)": 11.54, "r²SCAN-D4": 11.58, "B2GP-PLYP-D3(BJ)": 11.8}], "agreement": {"margin": 0.05, "all methods": {"on_each_member's_sign": {"agree": 3, "disagree": 0}, "on_each_pair's_order": {"agree": 3, "disagree": 0}}, "PBE0-D3(BJ) against ωB97M-V": {"on_each_member's_sign": {"agree": 3, "disagree": 0}, "on_each_pair's_order": {"agree": 3, "disagree": 0}, "mean_difference": -0.0467, "mean_absolute_difference_as_percent_of_the_mean_size": 0.4, "mean_absolute_difference_in_changes_between_members_as_percent_of_their_mean_size": 5.4}, "r²SCAN-D4 against ωB97M-V": {"on_each_member's_sign": {"agree": 3, "disagree": 0}, "on_each_pair's_order": {"agree": 3, "disagree": 0}, "mean_difference": 0.0333, "mean_absolute_difference_as_percent_of_the_mean_size": 0.5, "mean_absolute_difference_in_changes_between_members_as_percent_of_their_mean_size": 10.8}, "B2GP-PLYP-D3(BJ) against ωB97M-V": {"on_each_member's_sign": {"agree": 3, "disagree": 0}, "on_each_pair's_order": {"agree": 3, "disagree": 0}, "mean_difference": 0.0933, "mean_absolute_difference_as_percent_of_the_mean_size": 0.8, "mean_absolute_difference_in_changes_between_members_as_percent_of_their_mean_size": 17.2}, "CCSD(T) against ωB97M-V": {"on_each_member's_sign": {"agree": 2, "disagree": 0}, "on_each_pair's_order": {"agree": 1, "disagree": 0}, "mean_difference": 0.245, "mean_absolute_difference_as_percent_of_the_mean_size": 2.1, "mean_absolute_difference_in_changes_between_members_as_percent_of_their_mean_size": 11.8}}}, {"quantity": "the threshold at 0 K of dissociative attachment, with the electron on what remains, in eV", "methods_and_checks": ["A threshold is the least energy that an electron has to bring for the parts at rest, with no barrier or resonance calculated, and a negative one means that the step gives out energy. Single points in PySCF, in a triple-zeta basis with diffuse functions (quadruple zeta for CCSD(T)), on ωB97X-D3(BJ) structures, with a shared spin–orbit shift and, unless the value is vertical, zero-point energy. A member may never have been made. Each ion has the lowest form that any start reached. Other isomers weren't searched for, and may lie lower. Thresholds of attachment aren't checked against measurements."], "members": [{"member": "e⁻ + FeCp(OH) → Fe(OH)⁻ + Cp (X = Cp)", "ωB97M-V": 2.43, "PBE0-D3(BJ)": 2.45, "r²SCAN-D4": 2.41, "B2GP-PLYP-D3(BJ)": 2.51, "CCSD(T)": 2.61}, {"member": "e⁻ + Fe(OH)2 → Fe(OH)⁻ + OH (X = OH, hydroxo)", "ωB97M-V": 3.36, "PBE0-D3(BJ)": 3.35, "r²SCAN-D4": 3.33, "B2GP-PLYP-D3(BJ)": 3.46, "CCSD(T)": 3.43}, {"member": "e⁻ + Fe(OH)(Me-amd) → Fe(OH)⁻ + Me-amd (X = Me-amd, N,N'-dimethylacetamidinato)", "ωB97M-V": 2.87, "PBE0-D3(BJ)": 2.85, "r²SCAN-D4": 2.75, "B2GP-PLYP-D3(BJ)": 3.11}], "agreement": {"margin": 0.05, "all methods": {"on_each_member's_sign": {"agree": 3, "disagree": 0}, "on_each_pair's_order": {"agree": 3, "disagree": 0}}, "PBE0-D3(BJ) against ωB97M-V": {"on_each_member's_sign": {"agree": 3, "disagree": 0}, "on_each_pair's_order": {"agree": 3, "disagree": 0}, "mean_difference": -0.00333, "mean_absolute_difference_as_percent_of_the_mean_size": 0.6, "mean_absolute_difference_in_changes_between_members_as_percent_of_their_mean_size": 4.3}, "r²SCAN-D4 against ωB97M-V": {"on_each_member's_sign": {"agree": 3, "disagree": 0}, "on_each_pair's_order": {"agree": 3, "disagree": 0}, "mean_difference": -0.0567, "mean_absolute_difference_as_percent_of_the_mean_size": 2.0, "mean_absolute_difference_in_changes_between_members_as_percent_of_their_mean_size": 10.8}, "B2GP-PLYP-D3(BJ) against ωB97M-V": {"on_each_member's_sign": {"agree": 3, "disagree": 0}, "on_each_pair's_order": {"agree": 3, "disagree": 0}, "mean_difference": 0.14, "mean_absolute_difference_as_percent_of_the_mean_size": 4.8, "mean_absolute_difference_in_changes_between_members_as_percent_of_their_mean_size": 17.2}, "CCSD(T) against ωB97M-V": {"on_each_member's_sign": {"agree": 2, "disagree": 0}, "on_each_pair's_order": {"agree": 1, "disagree": 0}, "mean_difference": 0.125, "mean_absolute_difference_as_percent_of_the_mean_size": 4.3, "mean_absolute_difference_in_changes_between_members_as_percent_of_their_mean_size": 11.8}}}]}